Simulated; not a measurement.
{"formula": "(NH4)2Mn(SO4)F3", "space_group": "P2_1/c", "property": "refractive index and optical absorption", "method": {"name": "r²SCAN+U+rVV10 by independent particles, moved to HSE06's gap, without excitons, local fields, phonons or spin–orbit coupling", "program": "dft", "known_error": "We have no test on magnets, and in our tests on 54 other crystals with direct gaps over 1.2 eV, it missed the refractive index measured below the gap by 3% on average."}, "notes": ["In a magnet one shift for all transitions is crude, and those within an ion's own shell, which colour many such crystals, are missing. Local fields would lower the index and the absorption most for light polarised perpendicular to its chains.", "The onsets share the error of HSE06's gap. In our tests on 44 magnetic insulators of 3d metals, HSE06 missed the measured gap, mostly an edge of absorption, by 0.7 eV on average, and was usually too wide.", "Coordinates of k are in the reciprocal axes of the conventional cell.", "The remaining notes are on the crystal's structure and ground state.", "In our tests on oxides, the gap in r²SCAN with a U missed measured ones by 0.5 eV on average, and was about as often too wide as too narrow.", "r²SCAN+U+rVV10 can choose the wrong magnetic order, or give one to a crystal that really has none."], "caution": "Some of these results are doubtful; see the notes after them.", "structure": {"cell": {"a": 7.345, "b": 11.012, "c": 8.724, "beta": 91.79}, "sites": [["N", "4e", 0.1821, 0.1849, 0.329], ["N", "4e", 0.3103, 0.6837, 0.8262], ["H", "4e", 0.052, 0.1541, 0.3479], ["H", "4e", 0.1773, 0.2229, 0.8126], ["H", "4e", 0.236, 0.6614, 0.9201], ["H", "4e", 0.2292, 0.1416, 0.2344], ["H", "4e", 0.2552, 0.6455, 0.7288], ["H", "4e", 0.2623, 0.165, 0.4242], ["H", "4e", 0.3176, 0.7763, 0.816], ["H", "4e", 0.4408, 0.6504, 0.843], ["Mn", "2a", 0, 0, 0], ["Mn", "2b", 0.5, 0, 0], ["S", "4e", 0.2503, 0.4996, 0.1954], ["O", "4e", 0.1107, 0.0606, 0.7901], ["O", "4e", 0.1659, 0.5957, 0.1017], ["O", "4e", 0.3408, 0.0922, 0.6037], ["O", "4e", 0.3893, 0.5601, 0.3018], ["F", "4e", 0.0334, 0.6576, 0.4516], ["F", "4e", 0.2425, 0.0039, 0.1021], ["F", "4e", 0.4728, 0.1569, 0.9429]], "relaxed_in": "r²SCAN+U+rVV10 (U = 1.7 eV on Mn)", "starting_structure": "a measured one from the Crystallography Open Database"}, "values": {"refractive_index_at_long_wavelengths": 1.54, "electronic_permittivity": 2.37, "refractive_index_at_589_nm": 1.56, "refractive_index_at_589_nm_by_polarisation": {"at 28° from a": 1.52, "at 30° from c": 1.56, "along b": 1.58}, "birefringence_at_long_wavelengths": 0.056, "birefringence_at_589_nm": 0.059, "abbe_number": 52, "onset_of_direct_absorption_at_1_per_μm_eV": 4.85, "onset_above_band_gap_eV": 1.0, "onset_of_direct_absorption_at_10_per_μm_eV": 5.0, "direct_absorption_at_589_nm_per_μm": 0, "efficiency_of_an_ideal_solar_cell_0.5_μm_thick_by_direct_absorption_percent": 0.0}, "ground_state": {"method": "r²SCAN+U+rVV10", "program": "dft", "energy_above_hull_meV_per_atom": 1, "magnetic_order": "antiferromagnetic"}, "notes_on_the_results": {"notes": ["Every transition is moved up by 1.64 eV, which makes the least direct gap 3.90 eV, as in HSE06. The band gap in HSE06 is 3.85 eV, and without phonons nothing is absorbed between the two.", "The transition across r²SCAN+U+rVV10's least direct gap, at the zone-boundary point k = (0.5, 0.5, 0), is forbidden or nearly so: its Kane energy 2|p|²/m is under 0.01 eV. No transition at that point up to 3.0 eV higher has a mean Kane energy of 1 eV.", "Direct absorption that is under 1 per μm, but can still matter in a thick piece, begins at the least direct gap of 3.90 eV.", "Some polarisation reaches 1 per μm at 3.94 eV, but from 4.02 to 4.84 eV none does, and only at 4.99 eV do they all. The first polarisation lies nearly perpendicular to the bc plane and the last along b, 90° apart. In between, the strongest absorption falls back to 0.00 per μm, at 4.43 eV.", "Up to 11 eV, the mean ε₂, smoothed by 0.1 eV, has 5 peaks, of which the lowest in energy and the most prominent are 0.74 at 5.1 eV, 1.4 at 7.3 eV, 1.1 at 8.5 eV and 1.2 at 10.1 eV.", "A weaker band lies below the main absorption, and the onset at 1 per μm may be either's."]}, "run_times": {"this_property": ["HSE06 single point with band energies (76 atoms, 12 k-points, bands at 6 k-points, spin-polarised): 85 s on 32 vCPUs (AMD EPYC).", "r²SCAN+U+rVV10 single point with independent-particle optics (76 atoms, 60 k-points, 364 bands, k·p interpolation between the k-points, spin-polarised): 4.4 min on 16 vCPUs (AMD EPYC).", "r²SCAN+U+rVV10 single point with independent-particle optics (76 atoms, 60 k-points, 1 k-point for the optics, 117 empty bands, spin-polarised): 3.3 min on 16 vCPUs (AMD EPYC).", "Together these used 2.8 vCPU-hours."]}}